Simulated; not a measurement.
{"material": "Re₂P on β-Ga₂O₃(001)", "family": "contacts to zinc oxide and gallium oxide", "design": {"semiconductor": "beta-Ga2O3", "face": "(001)", "contact": "Re2P"}, "name": "Re₂P on β-Ga₂O₃(001)", "semiconductor": "beta-Ga2O3", "semiconductor_face": "(001)", "contact": "Re2P", "contact_structure": "relaxed from COD 9009204", "contact_space_group": "Pnma", "spin": "none, so any magnetic order is left out", "terminating_element": null, "segregated_element": null, "method": "Periodic cells of alternating semiconductor and contact, each with two interfaces and its own orientation of the contact, which takes the strain. The learned potential PET-MAD chose each cell's endings and arrangement. The DFT code then relaxed all but the semiconductor's middle in r²SCAN (PAW, 480 eV). A barrier joins r²SCAN's Fermi level to the bulk's HSE06 band edges through the electrostatic potential in that middle. It and the interface energy are means of the cell's two interfaces. The interface energy is against the bulk semiconductor and the strained contact, whose strain energy is the learned potential's, at the chemical potentials given, which are in the middle of any range that is left free, and against the pure element for any added atoms. That with no reservoir has each cell at the potentials that favour it least, of those that the two crystals allow. A relaxation has settled once its forces are under 0.12 eV/Å and the next step promises under 0.03 eV, or once they are under 0.35 eV/Å and two steps have gained under 0.03 eV.", "check_against_measurements": {"summary": "This method failed its comparison with measurements on such contacts. Against published electron barriers of 28 contacts on ZnO and β-Ga₂O₃, it was 0.57 eV off (root mean square), and 0.28 eV too low on average. The difference between two contacts was 0.75 eV off, which is worse than the 0.25 eV of predicting none, as it makes barriers vary with the metal far more than measured ones do. Compounds and interface energies are unchecked. That comparison came before the search was made to favour stoichiometric faces, and a rerun of most of its cases was still worse than predicting none. The calculated gaps of ZnO and β-Ga₂O₃ are only 2.50 and 4.19 eV, against a measured 3.35 (as quoted in Allen's thesis, University of Canterbury, 2008) and 4.88 (as quoted by Mock et al., Physical Review B 96, 245205, 2017), so hole barriers are probably too low. So these values are this method's, and aren't known to be a real contact's.", "properties": {}}, "notes": ["every interface is clean and at 0 K; the search lets the outer 3 to 4 Å of each crystal mix, which for a reactive metal can take up most or all of the contact, as that may be only 11 Å thick", "the search is short and can miss the lowest arrangement, and the barriers have no image lowering or band bending", "the k-mesh is shifted to leave out the zone's centre, so states at a band's very edge aren't sampled; a negative barrier means that the Fermi level lies in the band, and its size is rough", "in choosing the cells, any more or less O than a stoichiometric face has was priced at whichever end of the semiconductor's range of chemical potentials favours it least"], "caution": "Some of these results are doubtful; see the notes after them.", "electron_barrier_eV": 0.65, "hole_barrier_eV": 3.53, "hse06_band_gap_eV": 4.19, "interface_energy_J_per_m2": 1.56, "interface_energy_with_no_reservoir_J_per_m2": 1.78, "values_are": "means over the cells", "cells_without_a_result": 0, "barrier_standard_error_eV": 0.36, "barrier_standard_error_is": "from the difference between a cell's two interfaces", "chemical_potentials_against_the_elements_eV": {"Ga": -2.61, "O": -1.74, "Re": -0.23, "P": -0.46}, "cells": [{"contact_face": "(101)", "contact_strains_percent": [6.8, 3.2], "area_angstrom2": 74.5, "formula": "Ga64O96P29Re48", "electron_barrier_eV": 0.41, "hole_barrier_eV": 3.78, "interface_energy_J_per_m2": 1.49, "rough_electron_barriers_at_the_semiconductors_upper_and_lower_faces_from_the_field_in_its_middle_eV": [1.14, -0.32], "k_mesh": [4, 2, 1], "largest_force_eV_per_angstrom": 0.084, "relaxation_settled": true, "thickest_mixed_layer_angstrom": 0.0, "contact_atoms": 77, "contact_atoms_over_3.6_angstrom_from_the_semiconductors": 52, "structure_from_the_learned_potential": {"lattice_angstrom": [[-6.077, 0.0, 0.0], [0.0, -12.256, 0.0], [-1.515, -0.965, 37.903]], "species": ["Re", "Re", "Re", "Re", "Re", "Re", "Re", "Re", "Re", "Re", "P", "P", "Re", "Re", "P", "P", "P", "P", "O", "O", "O", "O", "Ga", "Ga", "O", "O", "Ga", "Ga", "Ga", "Ga", "O", "O", "Ga", "Ga", "O", "O", "O", "O", "O", "O", "O", "O", "Ga", "Ga", "Ga", "Ga", "O", "O", "O", "O", "Ga", "Ga", "Ga", "Ga", "O", "O", "O", "O", "O", "O", "O", "O", "Ga", "Ga", "Ga", "Ga", "O", "O", "O", "O", "Ga", "Ga", "Ga", "Ga", "O", "O", "O", "O", "O", "O", "O", "O", "Ga", "Ga", "Ga", "Ga", "O", "O", "O", "O", "Ga", "Ga", "Ga", "Ga", "O", "O", "O", "O", "O", "O", "O", "O", "Ga", "Ga", "Ga", "Ga", "O", "O", "O", "O", "Ga", "Ga", "Ga", "Ga", "O", "O", "O", "O", "O", "O", "O", "O", "Ga", "Ga", "Ga", "Ga", "O", "O", "O", "O", "Ga", "Ga", "Ga", "Ga", "O", "O", "O", "O", "O", "O", "O", "O", "Ga", "Ga", "Ga", "Ga", "O", "O", "O", "O", "Ga", "Ga", "Ga", "Ga", "O", "O", "O", "O", "O", "O", "O", "O", "Ga", "Ga", "Ga", "Ga", "O", "O", "O", "O", "Ga", "Ga", "Ga", "Ga", "O", "O", "O", "O", "P", "P", "P", "P", "P", "Re", "Re", "P", "P", "Re", "Re", "Re", "Re", "Re", "Re", "Re", "Re", "Re", "Re", "Re", "Re", "P", "P", "Re", "Re", "P", "P", "P", "P", "Re", "Re", "P", "P", "Re", "Re", "Re", "Re", "Re", "Re", "Re", "Re", "Re", "Re", "Re", "Re", "P", "P", "Re", "Re", "P", "P", "P", "P", "Re", "Re", "P", "P", "Re", "Re"], "cartesian_positions_angstrom": [[-6.078, -4.701, -14.703], [-3.039, -4.701, -14.702], [-4.559, -2.059, -14.368], [-1.521, -2.059, -14.368], [-6.08, -9.738, -13.714], [-3.042, -9.738, -13.713], [-4.558, -6.736, -13.684], [-1.519, -6.736, -13.684], [-1.518, -11.953, -12.996], [-4.557, -11.953, -12.996], [-6.08, -1.719, -12.599], [-3.041, -1.718, -12.599], [-4.559, -4.138, -12.596], [-1.521, -4.138, -12.596], [-1.521, -8.638, -12.279], [-4.56, -8.638, -12.279], [-6.078, -5.821, -12.09], [-3.04, -5.821, -12.089], [-1.523, -11.841, -10.877], [-4.562, -11.842, -10.877], [-3.039, -6.247, -10.524], [-0.002, -6.247, -10.524], [-3.037, -2.649, -10.412], [-6.075, -2.649, -10.412], [-4.557, -3.834, -10.251], [-1.518, -3.834, -10.251], [-1.52, -8.919, -10.02], [-4.558, -8.919, -10.02], [-6.08, -11.764, -9.674], [-3.042, -11.764, -9.675], [-6.078, -9.847, -9.614], [-3.039, -9.847, -9.614], [-4.56, -5.68, -9.319], [-1.521, -5.68, -9.319], [-6.079, -1.432, -9.034], [-3.04, -1.432, -9.034], [-4.558, -7.558, -8.718], [-1.52, -7.558, -8.719], [-1.52, -11.68, -8.169], [-4.557, -11.681, -8.168], [-0.001, -5.432, -8.114], [-3.04, -5.432, -8.114], [-4.557, -1.249, -7.491], [-1.519, -1.248, -7.491], [-3.039, -7.47, -7.327], [-0.001, -7.47, -7.328], [-4.558, -3.179, -7.308], [-1.52, -3.179, -7.308], [-3.039, -9.348, -7.01], [-0.001, -9.348, -7.01], [-4.558, -10.384, -6.801], [-1.52, -10.384, -6.801], [-3.038, -4.075, -6.791], [-0.0, -4.075, -6.791], [-4.558, -6.988, -6.249], [-3.038, -1.005, -6.323], [-1.519, -6.988, -6.249], [0.0, -1.005, -6.323], [-4.558, -10.83, -5.033], [-3.039, -4.6, -5.065], [-1.52, -10.83, -5.033], [-0.001, -4.6, -5.065], [-4.557, -7.505, -4.484], [-3.038, -1.377, -4.484], [-1.519, -7.505, -4.484], [0.0, -1.377, -4.484], [-4.557, -2.371, -4.196], [-3.038, -8.498, -4.196], [-1.519, -2.371, -4.196], [0.0, -8.498, -4.196], [-4.557, -4.28, -3.866], [-3.038, -10.408, -3.866], [-1.519, -4.28, -3.866], [0.0, -10.408, -3.866], [-4.557, -6.171, -3.178], [-3.038, -0.043, -3.178], [-1.519, -6.171, -3.178], [0.0, -0.043, -3.178], [-4.557, -10.242, -2.462], [-3.038, -4.115, -2.462], [-1.519, -10.242, -2.462], [0.0, -4.115, -2.462], [-4.557, -12.133, -1.775], [-3.038, -6.005, -1.775], [-1.519, -12.133, -1.775], [0.0, -6.005, -1.775], [-4.557, -1.787, -1.445], [-3.038, -7.915, -1.445], [-1.519, -1.787, -1.445], [0.0, -7.915, -1.445], [-4.557, -8.908, -1.156], [-3.038, -2.78, -1.156], [-1.519, -8.908, -1.156], [0.0, -2.78, -1.156], [-4.557, -5.652, -0.616], [-3.038, -11.78, -0.616], [-1.519, -5.652, -0.616], [0.0, -11.78, -0.616], [-4.557, -9.376, 0.616], [-3.038, -3.248, 0.616], [-1.519, -9.376, 0.616], [0.0, -3.248, 0.616], [-4.557, -6.119, 1.156], [-3.038, -12.247, 1.156], [-1.519, -6.119, 1.156], [0.0, -12.247, 1.156], [-4.557, -0.985, 1.445], [-3.038, -7.113, 1.445], [-1.519, -0.985, 1.445], [0.0, -7.113, 1.445], [-4.557, -2.894, 1.775], [-3.038, -9.022, 1.775], [-1.519, -2.894, 1.775], [0.0, -9.022, 1.775], [-4.557, -4.785, 2.462], [-3.038, -10.913, 2.462], [-1.519, -4.785, 2.462], [0.0, -10.913, 2.462], [-4.557, -8.857, 3.178], [-3.038, -2.729, 3.178], [-1.519, -8.857, 3.178], [0.0, -2.729, 3.178], [-4.557, -10.747, 3.866], [-3.038, -4.619, 3.866], [-1.519, -10.747, 3.866], [0.0, -4.619, 3.866], [-4.557, -0.401, 4.196], [-3.038, -6.529, 4.196], [-1.519, -0.401, 4.196], [0.0, -6.529, 4.196], [-4.557, -7.522, 4.484], [-3.038, -1.394, 4.484], [-1.519, -7.522, 4.484], [0.0, -1.394, 4.484], [-4.557, -4.244, 5.03], [-3.035, -10.367, 5.029], [-1.519, -4.246, 5.029], [-0.003, -10.367, 5.029], [-4.557, -7.971, 6.288], [-3.034, -1.869, 6.26], [-1.519, -7.97, 6.284], [-0.004, -1.87, 6.259], [-6.075, -10.866, 6.775], [-3.036, -10.865, 6.775], [-1.517, -4.713, 6.792], [-4.556, -4.71, 6.794], [-4.556, -11.854, 7.059], [-3.038, -5.694, 7.098], [-6.074, -5.694, 7.098], [-1.518, -11.835, 7.143], [-3.036, -7.569, 7.431], [-0.002, -7.569, 7.431], [-4.558, -1.516, 7.402], [-1.519, -1.52, 7.409], [-0.007, -9.527, 8.113], [-3.032, -9.527, 8.113], [-1.518, -3.402, 8.122], [-4.557, -3.394, 8.121], [-0.006, -1.353, 8.804], [-3.033, -1.352, 8.804], [-1.519, -7.464, 8.868], [-4.558, -7.471, 8.879], [-1.52, -9.347, 9.401], [-4.558, -9.346, 9.39], [-3.038, -3.293, 9.512], [-6.076, -3.294, 9.513], [-4.557, -11.254, 9.683], [-1.519, -11.211, 9.924], [-3.04, -5.187, 9.835], [-6.072, -5.187, 9.835], [-6.072, -0.008, 10.071], [-3.042, -0.007, 10.072], [-1.518, -6.158, 10.316], [-4.556, -6.162, 10.333], [-3.023, -8.983, 10.688], [-0.014, -8.982, 10.688], [-1.519, -2.95, 10.695], [-4.557, -2.947, 10.693], [-3.008, -8.443, 12.229], [-0.028, -8.446, 12.231], [-0.022, -0.927, 12.221], [-3.016, -0.927, 12.222], [-4.556, -10.753, 12.412], [-1.52, -2.728, 12.732], [-4.558, -2.716, 12.723], [-3.044, -4.804, 12.907], [0.009, -4.805, 12.907], [-4.557, -6.799, 12.919], [-1.519, -6.765, 12.902], [-1.517, -0.15, 13.925], [-4.557, -0.194, 13.966], [-3.04, -10.025, 14.047], [-6.074, -10.029, 14.047], [-4.556, -4.74, 14.718], [-1.517, -4.756, 14.721], [-0.024, -2.278, 14.941], [-3.012, -2.278, 14.941], [-3.033, -7.116, 15.347], [-6.078, -7.117, 15.345], [-1.518, -9.144, 15.681], [-4.558, -9.323, 15.674], [-3.029, -11.941, 16.177], [-6.087, -11.94, 16.179], [-3.038, -3.875, 16.726], [-6.077, -3.874, 16.727], [-1.52, -1.325, 16.869], [-4.558, -1.311, 16.865], [-1.518, -5.568, 17.316], [-4.557, -5.57, 17.312], [-3.043, -8.067, 17.549], [0.002, -8.05, 17.55], [-1.517, -10.226, 17.89], [-4.556, -10.246, 17.902], [-1.517, -2.967, 18.614], [-4.555, -2.965, 18.604], [-3.034, -0.254, 18.832], [-6.079, -0.256, 18.833], [-1.521, -7.732, 19.283], [-4.557, -7.736, 19.284], [-3.039, -5.069, 19.532], [-6.073, -5.069, 19.533], [-3.034, -9.984, 20.196], [-6.079, -9.983, 20.195], [-1.519, -12.105, 20.514], [-4.557, -12.118, 20.51], [-3.039, -2.465, 20.801], [-6.074, -2.465, 20.801], [-3.04, -6.721, 21.266], [-6.077, -6.721, 21.267], [-1.52, -4.126, 21.404], [-4.558, -4.127, 21.405], [-1.52, -8.326, 22.002], [-4.558, -8.327, 22.002], [-3.038, -10.98, 22.368], [0.001, -10.979, 22.368], [-1.515, -0.81, 22.703], [-4.553, -0.81, 22.703]]}, "structure_relaxed_in_r2scan": {"lattice_angstrom": [[-6.077, 0.0, 0.0], [0.0, -12.256, 0.0], [-1.518, -0.982, 37.887]], "species": ["Re", "Re", "Re", "Re", "Re", "Re", "Re", "Re", "Re", "Re", "P", "P", "Re", "Re", "P", "P", "P", "P", "O", "O", "O", "O", "Ga", "Ga", "O", "O", "Ga", "Ga", "Ga", "Ga", "O", "O", "Ga", "Ga", "O", "O", "O", "O", "O", "O", "O", "O", "Ga", "Ga", "Ga", "Ga", "O", "O", "O", "O", "Ga", "Ga", "Ga", "Ga", "O", "O", "O", "O", "O", "O", "O", "O", "Ga", "Ga", "Ga", "Ga", "O", "O", "O", "O", "Ga", "Ga", "Ga", "Ga", "O", "O", "O", "O", "O", "O", "O", "O", "Ga", "Ga", "Ga", "Ga", "O", "O", "O", "O", "Ga", "Ga", "Ga", "Ga", "O", "O", "O", "O", "O", "O", "O", "O", "Ga", "Ga", "Ga", "Ga", "O", "O", "O", "O", "Ga", "Ga", "Ga", "Ga", "O", "O", "O", "O", "O", "O", "O", "O", "Ga", "Ga", "Ga", "Ga", "O", "O", "O", "O", "Ga", "Ga", "Ga", "Ga", "O", "O", "O", "O", "O", "O", "O", "O", "Ga", "Ga", "Ga", "Ga", "O", "O", "O", "O", "Ga", "Ga", "Ga", "Ga", "O", "O", "O", "O", "O", "O", "O", "O", "Ga", "Ga", "Ga", "Ga", "O", "O", "O", "O", "Ga", "Ga", "Ga", "Ga", "O", "O", "O", "O", "P", "P", "P", "P", "P", "Re", "Re", "P", "P", "Re", "Re", "Re", "Re", "Re", "Re", "Re", "Re", "Re", "Re", "Re", "Re", "P", "P", "Re", "Re", "P", "P", "P", "P", "Re", "Re", "P", "P", "Re", "Re", "Re", "Re", "Re", "Re", "Re", "Re", "Re", "Re", "Re", "Re", "P", "P", "Re", "Re", "P", "P", "P", "P", "Re", "Re", "P", "P", "Re", "Re"], "cartesian_positions_angstrom": [[-6.077, -4.688, -14.693], [-3.039, -4.689, -14.692], [-4.558, -2.08, -14.335], [-1.52, -2.08, -14.335], [-6.077, -9.769, -13.695], [-3.039, -9.767, -13.695], [-4.558, -6.739, -13.69], [-1.519, -6.739, -13.69], [-1.52, -11.963, -12.978], [-4.558, -11.963, -12.978], [-6.077, -1.741, -12.572], [-3.039, -1.747, -12.573], [-4.558, -4.133, -12.575], [-1.52, -4.133, -12.575], [-1.52, -8.647, -12.292], [-4.558, -8.647, -12.292], [-6.077, -5.81, -12.119], [-3.039, -5.81, -12.12], [-1.52, -11.915, -10.833], [-4.558, -11.915, -10.833], [-3.039, -6.222, -10.535], [-0.0, -6.222, -10.535], [-3.039, -2.634, -10.376], [-6.077, -2.632, -10.378], [-4.558, -3.829, -10.223], [-1.519, -3.83, -10.223], [-1.52, -8.917, -10.028], [-4.558, -8.917, -10.028], [-6.077, -11.77, -9.663], [-3.039, -11.769, -9.662], [-6.077, -9.858, -9.618], [-3.039, -9.857, -9.618], [-4.558, -5.667, -9.351], [-1.52, -5.668, -9.351], [-6.078, -1.432, -8.941], [-3.038, -1.432, -8.942], [-4.558, -7.551, -8.712], [-1.52, -7.551, -8.711], [-1.52, -11.663, -8.135], [-4.558, -11.662, -8.135], [-0.0, -5.438, -8.105], [-3.038, -5.438, -8.105], [-4.558, -1.24, -7.486], [-1.519, -1.24, -7.485], [-3.039, -7.443, -7.348], [-0.0, -7.443, -7.348], [-4.558, -3.176, -7.251], [-1.519, -3.176, -7.251], [-3.038, -9.32, -6.987], [-0.0, -9.32, -6.988], [-4.558, -10.355, -6.807], [-1.519, -10.356, -6.807], [-3.039, -4.088, -6.791], [-0.0, -4.088, -6.791], [-4.558, -6.986, -6.236], [-3.039, -0.99, -6.295], [-1.519, -6.987, -6.236], [0.0, -0.989, -6.295], [-4.558, -10.799, -5.023], [-3.038, -4.596, -5.046], [-1.519, -10.799, -5.023], [-0.0, -4.596, -5.047], [-4.557, -7.505, -4.484], [-3.038, -1.377, -4.484], [-1.519, -7.505, -4.484], [0.0, -1.377, -4.484], [-4.557, -2.371, -4.196], [-3.038, -8.498, -4.196], [-1.519, -2.371, -4.196], [0.0, -8.498, -4.196], [-4.557, -4.28, -3.866], [-3.038, -10.408, -3.866], [-1.519, -4.28, -3.866], [0.0, -10.408, -3.866], [-4.557, -6.171, -3.178], [-3.038, -0.043, -3.178], [-1.519, -6.171, -3.178], [0.0, -0.043, -3.178], [-4.557, -10.242, -2.462], [-3.038, -4.115, -2.462], [-1.519, -10.242, -2.462], [0.0, -4.115, -2.462], [-4.557, -12.133, -1.775], [-3.038, -6.005, -1.775], [-1.519, -12.133, -1.775], [0.0, -6.005, -1.775], [-4.557, -1.787, -1.445], [-3.038, -7.915, -1.445], [-1.519, -1.787, -1.445], [0.0, -7.915, -1.445], [-4.557, -8.908, -1.156], [-3.038, -2.78, -1.156], [-1.519, -8.908, -1.156], [0.0, -2.78, -1.156], [-4.557, -5.652, -0.616], [-3.038, -11.78, -0.616], [-1.519, -5.652, -0.616], [0.0, -11.78, -0.616], [-4.557, -9.376, 0.616], [-3.038, -3.248, 0.616], [-1.519, -9.376, 0.616], [0.0, -3.248, 0.616], [-4.557, -6.119, 1.156], [-3.038, -12.247, 1.156], [-1.519, -6.119, 1.156], [0.0, -12.247, 1.156], [-4.557, -0.985, 1.445], [-3.038, -7.113, 1.445], [-1.519, -0.985, 1.445], [0.0, -7.113, 1.445], [-4.557, -2.894, 1.775], [-3.038, -9.022, 1.775], [-1.519, -2.894, 1.775], [0.0, -9.022, 1.775], [-4.557, -4.785, 2.462], [-3.038, -10.913, 2.462], [-1.519, -4.785, 2.462], [0.0, -10.913, 2.462], [-4.557, -8.857, 3.178], [-3.038, -2.729, 3.178], [-1.519, -8.857, 3.178], [0.0, -2.729, 3.178], [-4.557, -10.747, 3.866], [-3.038, -4.619, 3.866], [-1.519, -10.747, 3.866], [0.0, -4.619, 3.866], [-4.557, -0.401, 4.196], [-3.038, -6.529, 4.196], [-1.519, -0.401, 4.196], [0.0, -6.529, 4.196], [-4.557, -7.522, 4.484], [-3.038, -1.394, 4.484], [-1.519, -7.522, 4.484], [0.0, -1.394, 4.484], [-4.557, -4.256, 5.014], [-3.035, -10.382, 5.018], [-1.519, -4.258, 5.014], [-0.003, -10.382, 5.018], [-4.557, -7.979, 6.269], [-3.034, -1.869, 6.246], [-1.519, -7.977, 6.266], [-0.004, -1.869, 6.246], [-6.076, -10.852, 6.789], [-3.039, -10.852, 6.789], [-1.519, -4.723, 6.793], [-4.557, -4.721, 6.794], [-4.557, -11.857, 7.013], [-3.039, -5.708, 7.052], [-6.076, -5.708, 7.052], [-1.519, -11.838, 7.103], [-3.036, -7.582, 7.442], [-0.002, -7.582, 7.442], [-4.557, -1.513, 7.405], [-1.519, -1.518, 7.411], [-0.009, -9.519, 8.119], [-3.029, -9.518, 8.119], [-1.519, -3.397, 8.098], [-4.557, -3.39, 8.094], [-0.003, -1.344, 8.784], [-3.035, -1.344, 8.784], [-1.519, -7.456, 8.836], [-4.557, -7.462, 8.843], [-1.519, -9.322, 9.448], [-4.557, -9.321, 9.43], [-3.039, -3.296, 9.496], [-6.076, -3.296, 9.496], [-4.557, -11.244, 9.617], [-1.519, -11.204, 9.883], [-3.04, -5.174, 9.804], [-6.074, -5.174, 9.804], [-6.069, 0.017, 10.06], [-3.046, 0.017, 10.06], [-1.519, -6.152, 10.323], [-4.557, -6.156, 10.338], [-3.021, -8.964, 10.709], [-0.016, -8.964, 10.709], [-1.519, -2.955, 10.676], [-4.557, -2.974, 10.673], [-3.004, -8.427, 12.279], [-0.033, -8.427, 12.279], [-0.029, -0.945, 12.204], [-3.009, -0.945, 12.204], [-4.557, -10.803, 12.352], [-1.519, -2.78, 12.719], [-4.557, -2.754, 12.707], [-3.05, -4.812, 12.904], [0.012, -4.812, 12.904], [-4.557, -6.75, 12.869], [-1.519, -6.708, 12.855], [-1.519, -0.192, 13.906], [-4.557, -0.271, 13.925], [-3.013, -10.165, 13.988], [-6.1, -10.165, 13.988], [-4.557, -4.718, 14.709], [-1.519, -4.723, 14.715], [-0.016, -2.346, 14.956], [-3.021, -2.346, 14.956], [-3.029, -7.182, 15.295], [-6.085, -7.182, 15.295], [-1.519, -9.22, 15.605], [-4.557, -9.406, 15.595], [-3.028, -11.989, 16.156], [-6.086, -11.989, 16.156], [-3.038, -3.882, 16.763], [-6.076, -3.882, 16.763], [-1.519, -1.352, 16.858], [-4.557, -1.352, 16.828], [-1.519, -5.599, 17.289], [-4.557, -5.597, 17.287], [-3.041, -8.139, 17.516], [0.004, -8.139, 17.516], [-1.519, -10.257, 17.866], [-4.557, -10.279, 17.869], [-1.519, -2.944, 18.609], [-4.557, -2.932, 18.594], [-3.031, -0.285, 18.806], [-6.083, -0.285, 18.806], [-1.519, -7.789, 19.27], [-4.557, -7.791, 19.27], [-3.039, -5.135, 19.52], [-6.075, -5.135, 19.52], [-3.034, -10.026, 20.166], [-6.079, -10.026, 20.166], [-1.519, -12.16, 20.506], [-4.557, -12.177, 20.5], [-3.04, -2.494, 20.804], [-6.074, -2.494, 20.804], [-3.038, -6.73, 21.273], [-6.076, -6.73, 21.273], [-1.519, -4.164, 21.376], [-4.557, -4.17, 21.37], [-1.519, -8.347, 21.987], [-4.557, -8.349, 21.985], [-3.039, -11.008, 22.367], [0.002, -11.008, 22.367], [-1.519, -0.836, 22.708], [-4.557, -0.833, 22.709]]}}, {"contact_face": "(101)", "contact_strains_percent": [6.8, 3.2], "area_angstrom2": 74.5, "formula": "Ga64O96P28Re48", "electron_barrier_eV": 0.9, "hole_barrier_eV": 3.29, "interface_energy_J_per_m2": 1.62, "k_mesh": [4, 2, 1], "largest_force_eV_per_angstrom": 0.062, "relaxation_settled": true, "thickest_mixed_layer_angstrom": 0.0, "contact_atoms": 76, "contact_atoms_over_3.6_angstrom_from_the_semiconductors": 52, "structure_from_the_learned_potential": {"lattice_angstrom": [[-6.077, 0.0, 0.0], [0.0, -12.256, 0.0], [-0.576, -3.571, 37.848]], "species": ["Re", "Re", "Re", "Re", "Re", "Re", "Re", "Re", "Re", "Re", "P", "P", "Re", "Re", "P", "P", "P", "P", "O", "O", "O", "O", "Ga", "Ga", "Ga", "Ga", "O", "O", "Ga", "Ga", "O", "O", "Ga", "Ga", "O", "O", "O", "O", "O", "O", "O", "O", "Ga", "Ga", "Ga", "Ga", "O", "O", "O", "O", "Ga", "Ga", "Ga", "Ga", "O", "O", "O", "O", "O", "O", "O", "O", "Ga", "Ga", "Ga", "Ga", "O", "O", "O", "O", "Ga", "Ga", "Ga", "Ga", "O", "O", "O", "O", "O", "O", "O", "O", "Ga", "Ga", "Ga", "Ga", "O", "O", "O", "O", "Ga", "Ga", "Ga", "Ga", "O", "O", "O", "O", "O", "O", "O", "O", "Ga", "Ga", "Ga", "Ga", "O", "O", "O", "O", "Ga", "Ga", "Ga", "Ga", "O", "O", "O", "O", "O", "O", "O", "O", "Ga", "Ga", "Ga", "Ga", "O", "O", "O", "O", "Ga", "Ga", "Ga", "Ga", "O", "O", "O", "O", "O", "O", "O", "O", "Ga", "Ga", "Ga", "Ga", "O", "O", "O", "O", "Ga", "Ga", "Ga", "Ga", "O", "O", "O", "O", "O", "O", "O", "O", "Ga", "Ga", "O", "O", "Ga", "Ga", "O", "O", "Ga", "Ga", "Ga", "Ga", "O", "O", "O", "O", "P", "P", "P", "P", "Re", "Re", "P", "P", "Re", "Re", "Re", "Re", "Re", "Re", "Re", "Re", "Re", "Re", "Re", "Re", "P", "P", "Re", "Re", "P", "P", "P", "P", "Re", "Re", "P", "P", "Re", "Re", "Re", "Re", "Re", "Re", "Re", "Re", "Re", "Re", "Re", "Re", "P", "P", "Re", "Re", "P", "P", "P", "P", "Re", "Re", "P", "P", "Re", "Re"], "cartesian_positions_angstrom": [[-2.809, -7.089, -14.782], [-5.848, -7.089, -14.782], [-4.274, -9.778, -14.642], [-1.236, -9.778, -14.642], [-2.612, -1.972, -13.773], [-5.65, -1.972, -13.773], [-1.272, -5.172, -13.639], [-4.31, -5.172, -13.639], [-4.285, -11.997, -13.074], [-1.247, -11.997, -13.074], [-2.759, -9.895, -12.819], [-5.797, -9.895, -12.819], [-1.318, -7.86, -12.697], [-4.356, -7.86, -12.697], [-4.085, -3.101, -12.338], [-1.046, -3.101, -12.338], [-5.886, -6.178, -12.029], [-2.848, -6.178, -12.029], [-4.368, -12.152, -10.99], [-1.33, -12.153, -10.99], [-3.021, -5.794, -10.492], [-6.059, -5.794, -10.492], [-1.405, -8.82, -10.274], [-4.444, -8.82, -10.274], [-0.258, -2.857, -10.086], [-3.297, -2.857, -10.086], [-2.924, -9.876, -9.889], [-5.962, -9.876, -9.889], [-2.89, -11.804, -9.748], [-5.928, -11.804, -9.748], [-1.763, -3.779, -9.56], [-4.802, -3.779, -9.56], [-1.553, -5.635, -9.193], [-4.591, -5.636, -9.193], [-6.088, -1.406, -8.966], [-3.049, -1.406, -8.966], [-4.542, -7.546, -8.813], [-1.504, -7.546, -8.814], [-1.513, -11.657, -8.239], [-4.553, -11.658, -8.239], [-3.079, -5.508, -7.948], [-0.041, -5.508, -7.948], [-1.498, -1.204, -7.466], [-4.536, -1.204, -7.466], [-3.062, -7.503, -7.367], [-0.024, -7.503, -7.367], [-3.062, -9.385, -7.134], [-0.023, -9.385, -7.134], [-1.486, -3.104, -7.044], [-4.524, -3.105, -7.044], [-1.544, -10.384, -6.847], [-4.582, -10.384, -6.847], [-3.006, -4.08, -6.729], [-6.044, -4.08, -6.729], [-4.582, -7.102, -6.265], [-3.021, -0.882, -6.292], [-1.543, -7.102, -6.265], [0.018, -0.882, -6.292], [-4.562, -10.784, -5.051], [-3.033, -4.651, -5.013], [-1.523, -10.784, -5.051], [0.005, -4.65, -5.013], [-4.557, -7.505, -4.484], [-3.038, -1.377, -4.484], [-1.519, -7.505, -4.484], [0.0, -1.377, -4.484], [-4.557, -2.371, -4.196], [-3.038, -8.498, -4.196], [-1.519, -2.371, -4.196], [0.0, -8.498, -4.196], [-4.557, -4.28, -3.866], [-3.038, -10.408, -3.866], [-1.519, -4.28, -3.866], [0.0, -10.408, -3.866], [-4.557, -6.171, -3.178], [-3.038, -0.043, -3.178], [-1.519, -6.171, -3.178], [0.0, -0.043, -3.178], [-4.557, -10.242, -2.462], [-3.038, -4.115, -2.462], [-1.519, -10.242, -2.462], [0.0, -4.115, -2.462], [-4.557, -12.133, -1.775], [-3.038, -6.005, -1.775], [-1.519, -12.133, -1.775], [0.0, -6.005, -1.775], [-4.557, -1.787, -1.445], [-3.038, -7.915, -1.445], [-1.519, -1.787, -1.445], [0.0, -7.915, -1.445], [-4.557, -8.908, -1.156], [-3.038, -2.78, -1.156], [-1.519, -8.908, -1.156], [0.0, -2.78, -1.156], [-4.557, -5.652, -0.616], [-3.038, -11.78, -0.616], [-1.519, -5.652, -0.616], [0.0, -11.78, -0.616], [-4.557, -9.376, 0.616], [-3.038, -3.248, 0.616], [-1.519, -9.376, 0.616], [0.0, -3.248, 0.616], [-4.557, -6.119, 1.156], [-3.038, -12.247, 1.156], [-1.519, -6.119, 1.156], [0.0, -12.247, 1.156], [-4.557, -0.985, 1.445], [-3.038, -7.113, 1.445], [-1.519, -0.985, 1.445], [0.0, -7.113, 1.445], [-4.557, -2.894, 1.775], [-3.038, -9.022, 1.775], [-1.519, -2.894, 1.775], [0.0, -9.022, 1.775], [-4.557, -4.785, 2.462], [-3.038, -10.913, 2.462], [-1.519, -4.785, 2.462], [0.0, -10.913, 2.462], [-4.557, -8.857, 3.178], [-3.038, -2.729, 3.178], [-1.519, -8.857, 3.178], [0.0, -2.729, 3.178], [-4.557, -10.747, 3.866], [-3.038, -4.619, 3.866], [-1.519, -10.747, 3.866], [0.0, -4.619, 3.866], [-4.557, -0.401, 4.196], [-3.038, -6.529, 4.196], [-1.519, -0.401, 4.196], [0.0, -6.529, 4.196], [-4.557, -7.522, 4.484], [-3.038, -1.394, 4.484], [-1.519, -7.522, 4.484], [0.0, -1.394, 4.484], [-4.562, -4.247, 5.013], [-3.034, -10.37, 5.052], [-1.524, -4.247, 5.013], [0.004, -10.37, 5.052], [-4.575, -8.017, 6.293], [-3.016, -1.796, 6.265], [-1.537, -8.017, 6.293], [0.022, -1.796, 6.265], [-1.549, -4.818, 6.729], [-4.587, -4.818, 6.729], [-3.013, -10.77, 6.848], [-6.052, -10.77, 6.848], [-3.069, -5.794, 7.044], [-0.031, -5.794, 7.044], [-1.496, -11.77, 7.134], [-4.534, -11.77, 7.134], [-1.498, -1.397, 7.367], [-4.536, -1.397, 7.366], [-0.021, -7.694, 7.466], [-3.06, -7.694, 7.466], [-1.481, -3.391, 7.947], [-4.519, -3.39, 7.947], [-3.042, -9.496, 8.239], [-6.083, -9.496, 8.239], [-3.056, -1.353, 8.813], [-0.018, -1.353, 8.814], [-1.51, -7.493, 8.966], [-4.549, -7.491, 8.966], [-6.046, -3.264, 9.193], [-3.008, -3.264, 9.193], [-2.8, -5.12, 9.557], [-5.839, -5.12, 9.557], [-4.706, -9.348, 9.748], [-1.668, -9.348, 9.75], [-4.67, -11.278, 9.892], [-1.631, -11.278, 9.892], [-1.267, -6.041, 10.084], [-4.305, -6.04, 10.084], [-3.15, -0.076, 10.271], [-0.112, -0.076, 10.271], [-4.575, -3.107, 10.491], [-1.537, -3.107, 10.491], [-0.191, -9.005, 10.992], [-3.23, -9.005, 10.992], [-4.75, -2.72, 12.026], [-1.711, -2.72, 12.026], [-0.471, -5.789, 12.336], [-3.51, -5.789, 12.337], [-0.203, -1.04, 12.698], [-3.241, -1.04, 12.698], [-1.803, -11.254, 12.819], [-4.841, -11.254, 12.819], [-0.276, -9.151, 13.073], [-3.314, -9.151, 13.073], [-0.249, -3.73, 13.642], [-3.287, -3.73, 13.642], [-1.946, -6.92, 13.771], [-4.985, -6.92, 13.771], [-0.285, -11.377, 14.64], [-3.323, -11.377, 14.64], [-4.787, -1.806, 14.782], [-1.749, -1.806, 14.782], [-4.854, -9.205, 15.317], [-1.816, -9.205, 15.317], [-0.404, -7.041, 15.6], [-3.442, -7.041, 15.6], [-4.817, -4.448, 15.876], [-1.779, -4.448, 15.876], [-4.835, -0.172, 16.559], [-1.797, -0.172, 16.559], [-0.258, -2.837, 16.65], [-3.296, -2.837, 16.65], [-0.283, -10.786, 17.289], [-3.321, -10.786, 17.289], [-4.865, -8.293, 17.521], [-1.827, -8.293, 17.521], [-0.297, -6.103, 17.776], [-3.335, -6.103, 17.776], [-0.283, -1.151, 18.408], [-3.321, -1.151, 18.408], [-4.836, -3.868, 18.613], [-1.798, -3.868, 18.613], [-0.302, -8.602, 19.238], [-3.34, -8.602, 19.238], [-4.85, -11.319, 19.442], [-1.812, -11.319, 19.442], [-4.836, -6.366, 20.07], [-1.798, -6.366, 20.07], [-0.275, -4.196, 20.33], [-3.314, -4.196, 20.33], [-4.85, -1.685, 20.56], [-1.812, -1.685, 20.56], [-4.878, -9.637, 21.206], [-1.839, -9.637, 21.206], [-0.299, -12.3, 21.29], [-3.337, -12.3, 21.29], [-0.318, -8.023, 21.973], [-3.356, -8.023, 21.973], [-4.734, -5.436, 22.249], [-1.696, -5.436, 22.249], [-0.279, -3.266, 22.529], [-3.318, -3.266, 22.529]]}, "structure_relaxed_in_r2scan": {"lattice_angstrom": [[-6.077, 0.0, 0.0], [0.0, -12.256, 0.0], [-0.582, -3.586, 37.891]], "species": ["Re", "Re", "Re", "Re", "Re", "Re", "Re", "Re", "Re", "Re", "P", "P", "Re", "Re", "P", "P", "P", "P", "O", "O", "O", "O", "Ga", "Ga", "Ga", "Ga", "O", "O", "Ga", "Ga", "O", "O", "Ga", "Ga", "O", "O", "O", "O", "O", "O", "O", "O", "Ga", "Ga", "Ga", "Ga", "O", "O", "O", "O", "Ga", "Ga", "Ga", "Ga", "O", "O", "O", "O", "O", "O", "O", "O", "Ga", "Ga", "Ga", "Ga", "O", "O", "O", "O", "Ga", "Ga", "Ga", "Ga", "O", "O", "O", "O", "O", "O", "O", "O", "Ga", "Ga", "Ga", "Ga", "O", "O", "O", "O", "Ga", "Ga", "Ga", "Ga", "O", "O", "O", "O", "O", "O", "O", "O", "Ga", "Ga", "Ga", "Ga", "O", "O", "O", "O", "Ga", "Ga", "Ga", "Ga", "O", "O", "O", "O", "O", "O", "O", "O", "Ga", "Ga", "Ga", "Ga", "O", "O", "O", "O", "Ga", "Ga", "Ga", "Ga", "O", "O", "O", "O", "O", "O", "O", "O", "Ga", "Ga", "Ga", "Ga", "O", "O", "O", "O", "Ga", "Ga", "Ga", "Ga", "O", "O", "O", "O", "O", "O", "O", "O", "Ga", "Ga", "O", "O", "Ga", "Ga", "O", "O", "Ga", "Ga", "Ga", "Ga", "O", "O", "O", "O", "P", "P", "P", "P", "Re", "Re", "P", "P", "Re", "Re", "Re", "Re", "Re", "Re", "Re", "Re", "Re", "Re", "Re", "Re", "P", "P", "Re", "Re", "P", "P", "P", "P", "Re", "Re", "P", "P", "Re", "Re", "Re", "Re", "Re", "Re", "Re", "Re", "Re", "Re", "Re", "Re", "P", "P", "Re", "Re", "P", "P", "P", "P", "Re", "Re", "P", "P", "Re", "Re"], "cartesian_positions_angstrom": [[-2.814, -7.168, -14.803], [-5.853, -7.168, -14.803], [-4.284, -9.767, -14.635], [-1.246, -9.767, -14.635], [-2.574, -1.978, -13.776], [-5.612, -1.978, -13.776], [-1.305, -5.179, -13.638], [-4.343, -5.179, -13.638], [-4.318, -11.982, -13.021], [-1.28, -11.982, -13.021], [-2.768, -9.914, -12.844], [-5.806, -9.914, -12.844], [-1.315, -7.88, -12.683], [-4.353, -7.88, -12.683], [-4.081, -3.101, -12.344], [-1.043, -3.101, -12.345], [-5.891, -6.216, -12.02], [-2.853, -6.216, -12.02], [-4.39, -12.117, -10.958], [-1.351, -12.117, -10.958], [-3.025, -5.776, -10.494], [-6.064, -5.777, -10.494], [-1.405, -8.813, -10.277], [-4.444, -8.813, -10.277], [-0.26, -2.856, -10.098], [-3.298, -2.855, -10.098], [-2.924, -9.873, -9.865], [-5.963, -9.873, -9.865], [-2.905, -11.783, -9.719], [-5.943, -11.783, -9.718], [-1.767, -3.762, -9.536], [-4.805, -3.762, -9.535], [-1.553, -5.624, -9.213], [-4.592, -5.623, -9.213], [-6.088, -1.4, -8.95], [-3.053, -1.399, -8.95], [-4.552, -7.535, -8.786], [-1.513, -7.535, -8.786], [-1.514, -11.645, -8.212], [-4.55, -11.647, -8.212], [-3.082, -5.498, -7.947], [-0.044, -5.498, -7.947], [-1.5, -1.2, -7.475], [-4.538, -1.201, -7.474], [-3.059, -7.479, -7.378], [-0.021, -7.479, -7.378], [-3.059, -9.364, -7.093], [-0.02, -9.364, -7.093], [-1.489, -3.094, -7.016], [-4.527, -3.095, -7.016], [-1.54, -10.366, -6.843], [-4.579, -10.366, -6.844], [-3.008, -4.076, -6.738], [-6.047, -4.076, -6.738], [-4.579, -7.088, -6.248], [-3.022, -0.882, -6.282], [-1.541, -7.088, -6.248], [0.016, -0.882, -6.282], [-4.561, -10.771, -5.038], [-3.033, -4.635, -5.006], [-1.522, -10.771, -5.038], [0.005, -4.635, -5.006], [-4.557, -7.505, -4.484], [-3.038, -1.377, -4.484], [-1.519, -7.505, -4.484], [0.0, -1.377, -4.484], [-4.557, -2.371, -4.196], [-3.038, -8.498, -4.196], [-1.519, -2.371, -4.196], [0.0, -8.498, -4.196], [-4.557, -4.28, -3.866], [-3.038, -10.408, -3.866], [-1.519, -4.28, -3.866], [0.0, -10.408, -3.866], [-4.557, -6.171, -3.178], [-3.038, -0.043, -3.178], [-1.519, -6.171, -3.178], [0.0, -0.043, -3.178], [-4.557, -10.242, -2.462], [-3.038, -4.115, -2.462], [-1.519, -10.242, -2.462], [0.0, -4.115, -2.462], [-4.557, -12.133, -1.775], [-3.038, -6.005, -1.775], [-1.519, -12.133, -1.775], [0.0, -6.005, -1.775], [-4.557, -1.787, -1.445], [-3.038, -7.915, -1.445], [-1.519, -1.787, -1.445], [0.0, -7.915, -1.445], [-4.557, -8.908, -1.156], [-3.038, -2.78, -1.156], [-1.519, -8.908, -1.156], [0.0, -2.78, -1.156], [-4.557, -5.652, -0.616], [-3.038, -11.78, -0.616], [-1.519, -5.652, -0.616], [0.0, -11.78, -0.616], [-4.557, -9.376, 0.616], [-3.038, -3.248, 0.616], [-1.519, -9.376, 0.616], [0.0, -3.248, 0.616], [-4.557, -6.119, 1.156], [-3.038, -12.247, 1.156], [-1.519, -6.119, 1.156], [0.0, -12.247, 1.156], [-4.557, -0.985, 1.445], [-3.038, -7.113, 1.445], [-1.519, -0.985, 1.445], [0.0, -7.113, 1.445], [-4.557, -2.894, 1.775], [-3.038, -9.022, 1.775], [-1.519, -2.894, 1.775], [0.0, -9.022, 1.775], [-4.557, -4.785, 2.462], [-3.038, -10.913, 2.462], [-1.519, -4.785, 2.462], [0.0, -10.913, 2.462], [-4.557, -8.857, 3.178], [-3.038, -2.729, 3.178], [-1.519, -8.857, 3.178], [0.0, -2.729, 3.178], [-4.557, -10.747, 3.866], [-3.038, -4.619, 3.866], [-1.519, -10.747, 3.866], [0.0, -4.619, 3.866], [-4.557, -0.401, 4.196], [-3.038, -6.529, 4.196], [-1.519, -0.401, 4.196], [0.0, -6.529, 4.196], [-4.557, -7.522, 4.484], [-3.038, -1.394, 4.484], [-1.519, -7.522, 4.484], [0.0, -1.394, 4.484], [-4.562, -4.264, 5.005], [-3.035, -10.384, 5.038], [-1.524, -4.264, 5.005], [0.003, -10.384, 5.038], [-4.575, -8.016, 6.283], [-3.017, -1.812, 6.248], [-1.537, -8.016, 6.283], [0.021, -1.811, 6.248], [-1.549, -4.822, 6.737], [-4.587, -4.822, 6.737], [-3.016, -10.789, 6.843], [-6.055, -10.789, 6.843], [-3.068, -5.804, 7.016], [-0.03, -5.804, 7.016], [-1.498, -11.791, 7.091], [-4.536, -11.791, 7.091], [-1.499, -1.419, 7.378], [-4.537, -1.419, 7.378], [-0.02, -7.697, 7.474], [-3.058, -7.697, 7.475], [-1.476, -3.4, 7.946], [-4.514, -3.4, 7.946], [-3.043, -9.507, 8.211], [-6.08, -9.507, 8.212], [-3.045, -1.364, 8.784], [-0.006, -1.364, 8.784], [-1.507, -7.5, 8.949], [-4.546, -7.5, 8.949], [-6.043, -3.275, 9.212], [-3.004, -3.275, 9.212], [-2.791, -5.136, 9.534], [-5.83, -5.136, 9.534], [-4.688, -9.372, 9.717], [-1.65, -9.373, 9.717], [-4.671, -11.282, 9.866], [-1.632, -11.282, 9.866], [-1.26, -6.043, 10.096], [-4.299, -6.043, 10.096], [-3.152, -0.085, 10.276], [-0.113, -0.085, 10.275], [-4.571, -3.123, 10.492], [-1.532, -3.123, 10.492], [-0.166, -9.035, 10.956], [-3.203, -9.035, 10.956], [-4.743, -2.682, 12.018], [-1.704, -2.682, 12.018], [-0.477, -5.797, 12.342], [-3.515, -5.797, 12.342], [-0.204, -1.018, 12.681], [-3.242, -1.018, 12.681], [-1.789, -11.24, 12.842], [-4.828, -11.24, 12.842], [-0.238, -9.172, 13.018], [-3.277, -9.172, 13.018], [-0.213, -3.719, 13.636], [-3.252, -3.719, 13.636], [-1.984, -6.92, 13.774], [-5.022, -6.92, 13.774], [-0.273, -11.386, 14.633], [-3.311, -11.386, 14.633], [-4.78, -1.73, 14.801], [-1.742, -1.73, 14.801], [-4.839, -9.195, 15.347], [-1.801, -9.195, 15.347], [-0.425, -7.054, 15.598], [-3.463, -7.054, 15.598], [-4.837, -4.423, 15.886], [-1.799, -4.423, 15.886], [-4.84, -0.224, 16.645], [-1.802, -0.224, 16.645], [-0.271, -2.8, 16.623], [-3.309, -2.8, 16.623], [-0.289, -10.793, 17.274], [-3.327, -10.793, 17.274], [-4.873, -8.264, 17.536], [-1.835, -8.264, 17.536], [-0.303, -6.106, 17.789], [-3.341, -6.106, 17.789], [-0.286, -1.232, 18.432], [-3.324, -1.232, 18.432], [-4.831, -3.873, 18.633], [-1.792, -3.873, 18.633], [-0.309, -8.61, 19.256], [-3.347, -8.61, 19.256], [-4.854, -11.252, 19.457], [-1.815, -11.252, 19.457], [-4.837, -6.377, 20.1], [-1.798, -6.377, 20.1], [-0.267, -4.22, 20.352], [-3.305, -4.22, 20.352], [-4.85, -1.691, 20.614], [-1.812, -1.691, 20.614], [-4.869, -9.684, 21.265], [-1.83, -9.684, 21.265], [-0.299, -12.26, 21.244], [-3.337, -12.26, 21.244], [-0.303, -8.061, 22.003], [-3.341, -8.061, 22.003], [-4.716, -5.429, 22.291], [-1.678, -5.429, 22.291], [-0.299, -3.288, 22.541], [-3.338, -3.289, 22.541]]}}], "notes_on_the_results": {"notes": ["at electron barriers under 0.31 eV the Fermi level is inside r²SCAN's own conduction band, whose electrons may hold the barrier up", "the search could add or remove atoms at the chemical potentials given, as if from a reservoir, and the interface energy includes what that gained; had the two crystals been their only source, with pure elements left over, the same cells would give 1.78 J/m², or less if those elements reacted in turn", "the valence edge is the highest level on the k-mesh, without spin–orbit coupling, so the gap and the hole barrier may be a little over this method's converged values"]}, "run_times": ["structure search with the learned potential PET-MAD, 2 runs (236 to 237 atoms): 843 to 1,019 s each on 16 vCPUs (Intel Xeon).", "r²SCAN relaxation, 2 runs (236 to 237 atoms): 678 to 1,545 s each on 16 vCPUs (AMD EPYC).", "r²SCAN single point (237 atoms): 3,024 s on 16 vCPUs (Intel Xeon).", "r²SCAN single point (236 atoms): 279 s on 16 vCPUs (Intel Xeon)."]}